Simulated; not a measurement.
{"film": "amorphous In–Ga–Zn oxide (In:Ga:Zn = 2:1:2)", "defect": "one added H", "method": "Plane-wave PAW DFT in VASP 6.6.1, with the potentials In_d, Ga_d_GW, Zn, O and H, at 450 eV, in a periodic amorphous cell of about 72 metal atoms, made self-consistent at the one k-point (¼, ¼, ¼). Each run begins with a rough one in PBEsol, which in a charged cell gives a BRMIX warning, as it starts from neutral atoms. Every run is a single point at a structure that r²SCAN relaxed in our DFT code, in a cell that a learned potential had quenched. A defect's structure is a minimum from a search about one site. It needn't be the lowest there, nor its charge the stable one. The cell has one defect for about 100 O, and a uniform background cancels any charge. Its O are matched to the perfect film's by the least movement, which also names any vacant site, and a distance from the defect is from the nearest of that site and its H. r²SCAN and LAK are meta-GGAs, and HSE06 is a screened hybrid. A quadrupole coupling, as NMR sees it, is C_Q = eQV_zz/h, where V_zz is the largest principal value in size of the electric field gradient at the nucleus, with the atoms at rest and no spin. η is that tensor's asymmetry, from 0 to 1, and near 1 the sign of C_Q means little. Q is 2.85783 for ²H, −25.58 for ¹⁷O, 772 for ¹¹⁵In, 107 for ⁷¹Ga and 122 for ⁶⁷Zn, in mb (Pyykkö, Mol. Phys. 116, 1328, 2018), the last good to 8%. The cores are frozen, so their polarisation is left out. The atoms described are any H, any hydroxyl's O, the nearest metal to any H on metal and, where electrons are trapped, the nearby metal or pair of metals whose spheres gain most s electrons in r²SCAN. Beside an H, those must also match the metals that hold the electrons in our DFT code. If that leaves no O or no metal, the most changed one is added, which is that within 4 Å whose 1s level the defect moves most, up or down. In, Ga and Zn count as bonded to O within 2.65, 2.35 and 2.5 Å, and to H within 2.45, 2.2 and 2.25, and H to O within 1.3.", "film's_making": "The film is modelled by 7 cubic, periodic and stoichiometric cells of 161 atoms, with no surface and no hydrogen of their own. A learned potential cooled each from a melt, at 10 K/ps from 1,900 to 700 K, at no pressure. 1 more of this film's cells was dropped for beginning to crystallise. r²SCAN relaxed the cells to zero pressure, though a cube keeps a shear stress of about 1 GPa, and aged them: it put a vacancy (neutral, and +2) or a proton at each O, or a hydride beside each metal atom, relaxed, undid that and relaxed again, and kept any form that was over 0.04 eV lower with no O–O or metal–metal bond. A wider search can still find lower ones. A sputtered or ALD film isn't made so, and its structure may differ.", "known_errors": "Against PySCF's r²SCAN with all electrons in 11 small molecules, the gradients at In, Ga and Zn were on average 10 to 12% too small with the usual potentials, and 2 to 4% with semicore ones, which free the next s and p shells. With either they were about 4% too small at O, and 3% too large at H. In four cells of amorphous InGaZnO₄, semicore potentials raised In's by 10%, Ga's by 9% and Zn's by 4%. No value here is corrected for that. In five defects' cells with the usual potentials, a cutoff of 600 eV or four k-points moved an element's in r²SCAN by under 1% on average. No larger cell was tried, and no second code has repeated a film.", "lab_check": "Against seven measured couplings of Zn, Ga and O in crystalline oxides and hydroxides, r²SCAN's median miss was 20%, which misses our bar of 15%, LAK's 20% and HSE06's 18%. r²SCAN's were 20 to 26% too small at three Ga, 43% at the one Zn, and up to 17% too large at three O. With semicore potentials, which we tried afterwards, its median miss was 18%. We found none at In or H, or in a film.", "series": "Quadrupole couplings: added H atoms in amorphous In–Ga–Zn oxide (In:Ga:Zn = 2:1:2)", "cell": {"name": "cell 7, site 159", "atoms_with_no_defect": "In28 Ga14 Zn28 O91", "side_Å": 12.69, "film's_density_g/cm³": 6.03}, "charge": "−1", "hydrogen_is": "H on metal", "atoms_within_4_Å_of_the_defect_or_described_below,_by_their_numbers_in_this_cell,_xyz_in_Å": "H 161: 0.00 0.00 0.00; Zn 69: 1.55 0.57 0.42; Zn 45: -1.07 -1.41 -0.46; O 140: 2.10 -1.42 0.15; O 152: -2.55 -0.45 0.31; O 126: 1.05 1.84 -1.55; O 158: 0.01 -1.50 -2.22; O 109: -0.39 -0.91 2.72; In 0: -0.10 0.70 -2.87; Ga 40: 1.80 -1.66 -1.70; O 159: 1.40 1.45 2.20; O 106: -0.53 -3.07 0.61; In 20: 1.09 -2.43 1.84; O 105: -2.15 0.42 -2.54; In 9: -2.45 -0.72 2.27; Ga 34: 0.16 0.73 3.36; Zn 42: -3.31 0.69 -0.95; O 101: 3.42 1.10 0.07; O 156: 2.63 -0.36 -2.62; Ga 33: 0.27 3.53 -1.81", "about_this_form": ["This form came from a search for H on metal, which usually isn't the lowest at this charge: in r²SCAN a hydroxyl beside a metal–metal bond is often lower."], "nuclei": [{"nucleus": "²H of atom 161", "is": "an H on metal", "neighbours_(and_how_many_O_each_metal_has)": "Zn at 1.70 Å (4 O), Zn at 1.83 Å (4 O); nearest O at 2.54 and 2.61 Å", "C_Q_MHz": {"r²SCAN": 0.057, "LAK": 0.059, "HSE06": 0.06}, "η": {"r²SCAN": 0.07, "LAK": 0.07, "HSE06": 0.08}}, {"nucleus": "¹⁷O of atom 152", "is": "the most changed O within 4 Å", "neighbours_(and_how_many_O_each_metal_has)": "Zn at 1.86 Å (4 O), Zn at 1.92 Å (4 O), In at 1.99 Å (4 O)", "from_the_defect_Å": 2.61, "in_the_perfect_film": "Zn at 1.87 Å (4 O), Zn at 1.90 Å (4 O), In at 2.01 Å (4 O)", "moved_from_there_Å": 0.43, "in_the_perfect_film_in_r²SCAN": {"C_Q_MHz": 5.0, "η": 0.32}, "C_Q_MHz": {"r²SCAN": 5.91, "LAK": 5.48, "HSE06": 6.09}, "η": {"r²SCAN": 0.5, "LAK": 0.47, "HSE06": 0.55}}, {"nucleus": "⁶⁷Zn of atom 69", "is": "the nearest metal to an H on metal", "neighbours": "O at 1.97, 1.98, 2.09 and 2.39 Å; H at 1.70 Å; nearest metal In at 3.07 Å", "from_the_defect_Å": 1.7, "in_the_perfect_film": "O at 1.90, 1.94, 1.95 and 2.17 Å; nearest metal In at 2.99 Å", "moved_from_there_Å": 0.26, "in_the_perfect_film_in_r²SCAN": {"C_Q_MHz": 20.8, "η": 0.63}, "C_Q_MHz": {"r²SCAN": 25.5, "LAK": 26.2, "HSE06": 26.3}, "η": {"r²SCAN": 0.66, "LAK": 0.67, "HSE06": 0.7}}], "other_atoms_within_4_Å": {"columns": "the atom (and its neighbours), its distance from the defect in Å, C_Q in MHz in the perfect film in r²SCAN, the same here in r²SCAN, LAK and HSE06, and η here in r²SCAN", "rows": ["Zn 45 (4 O and 1 H, was 4 O) 1.83 -19.3 -19.1 -19.1 -19.6 0.83", "O 140 (In2GaZn, was InGaZn) 2.54 4.26 -3.34 -3.30 -3.46 0.71", "O 126 (In2GaZn) 2.62 2.82 3.68 3.48 3.89 0.18", "O 158 (InGa2Zn) 2.68 -1.93 -2.15 -2.07 -2.25 0.82", "O 109 (In2Ga) 2.90 4.59 4.71 4.43 4.93 0.33", "In 0 (5 O) 2.96 127 191 192 203 0.93", "Ga 40 (4 O) 2.98 -15.6 14.7 14.6 15.1 0.82", "O 159 (In2GaZn) 2.98 3.42 2.71 2.45 2.86 0.89", "O 106 (InGaZn2) 3.18 2.39 2.93 2.74 3.08 0.63", "In 20 (6 O) 3.24 -171 -194 -193 -204 0.81", "O 105 (In2Zn) 3.35 4.27 5.02 4.71 5.26 0.45", "In 9 (4 O) 3.42 -296 -294 -292 -317 0.70", "Ga 34 (4 O) 3.44 9.0 9.6 9.7 10.1 0.68", "Zn 42 (4 O) 3.51 18.8 -19.9 -20.2 -20.9 0.90", "O 101 (In2Zn) 3.59 5.05 5.78 5.38 6.05 0.86", "O 156 (InGaZn) 3.73 3.64 3.77 3.49 3.95 0.70", "Ga 33 (5 O) 3.97 -14.5 -16.5 16.6 -17.0 0.97"]}, "run_times": ["r²SCAN ground state, with core levels and field gradients, in VASP, 2 runs (161 to 162 atoms): 686 to 746 s each on 16 vCPUs (AMD EPYC).", "LAK ground state, with core levels and field gradients, in VASP (162 atoms): 826 s on 16 vCPUs (Intel Xeon).", "HSE06 ground state, with core levels and field gradients, in VASP (162 atoms): 2,419 s on 16 vCPUs (AMD EPYC)."]}